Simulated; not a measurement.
{"formula": "Cs3RbK2F6", "space_group": "C2/m", "property": "electric field gradients and quadrupole couplings", "method": {"name": "r²SCAN", "program": "dft", "known_error": "In our tests on 74 crystals, 83 quadrupole couplings of various elements lay typically 10% from the measured ones, and within 25% four times in five, though small ones can be far off."}, "notes": ["The gradients are for atoms at rest. Vzz is the tensor's principal value of largest size. A coupling is the size of eQVzz/h, for the isotope's tabulated quadrupole moment Q (Stone, IAEA, INDC(NDS)-0833, 2021). A site's number counts its element's sites in the structure's order.", "The remaining notes are on the crystal's structure and ground state.", "The gap of a halide in r²SCAN is typically 25 to 35% too narrow, by our tests."], "values": {"sites": {"Cs1": {"Vzz_1e21_V_per_m2": -7.62, "asymmetry": 0.21, "isotope": "133Cs", "quadrupole_coupling_size_MHz": 0.632, "highest_NQR_line_MHz": 0.135}, "Cs2": {"Vzz_1e21_V_per_m2": -6.9, "asymmetry": 0.01, "isotope": "133Cs", "quadrupole_coupling_size_MHz": 0.572, "highest_NQR_line_MHz": 0.123}, "Rb": {"Vzz_1e21_V_per_m2": 4.29, "asymmetry": 0.06, "isotope": "87Rb", "quadrupole_coupling_size_MHz": 13.9, "highest_NQR_line_MHz": 6.94}, "K": {"Vzz_1e21_V_per_m2": 1.18, "asymmetry": 0.05, "Vzz_axis": "at 57° to its shortest bond (to F)", "isotope": "39K", "quadrupole_coupling_size_MHz": 1.72, "highest_NQR_line_MHz": 0.859}, "F1": {"Vzz_1e21_V_per_m2": -0.41, "asymmetry": 0.21}, "F2": {"Vzz_1e21_V_per_m2": -0.4, "asymmetry": 0.22}}}, "structure": {"cell": {"a": 6.99, "b": 12.104, "c": 7.032, "beta": 109.35}, "sites": [["Cs", "2a", 0, 0, 0], ["Cs", "4g", 0, 0.3346, 0], ["Rb", "2d", 0, 0.5, 0.5], ["K", "4h", 0, 0.1668, 0.5], ["F", "4i", 0.2306, 0, 0.7222], ["F", "8j", 0.2464, 0.3282, 0.7243]], "relaxed_in": "r²SCAN", "starting_structure": "a calculated one from the Alexandria database"}, "ground_state": {"method": "r²SCAN", "program": "dft", "energy_above_hull_meV_per_atom": 18, "magnetic_order": "none"}, "run_times": {"this_property": ["r²SCAN single point with electric field gradients (12 atoms, 135 k-points): 27 s on 4 vCPUs (Intel Xeon)."]}}